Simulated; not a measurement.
{"formula": "Zr3GaC2", "space_group": "P6_3/mmc", "property": "dilute substitutional solute", "of": {"solute": "As"}, "method": {"name": "r²SCAN supercell, relaxed in a fixed cell and corrected for its strain", "program": "dft", "known_error": "In pure non-magnetic metals, plain r²SCAN missed 22 measured heats of solution by 0.13 eV on average and up to 0.5, 32 changes of volume by 0.6 Å³ and up to 3.8, with transition metals' the worst, and 18 bindings with a vacancy by 0.07 eV and up to 0.2, and all three heats at saturation were 0.3 to 0.7 eV too high; no compound was checked."}, "notes": ["One atom of As took the place of one of Ga or C or Zr in a supercell of 108 atoms that repeats every 10.0 Å, and the atoms were relaxed in the fixed cell. Each of four unlike sites was calculated.", "An element's sites are numbered in the order in which the structure lists them."], "caution": "Some of these results are doubtful; see the notes after them.", "values": {"replaces": "Ga", "heat_of_solution_from_its_element_eV": -2.29, "chemical_potential_of_the_replaced_atom_for_that_heat_from_its_element_eV": -0.84, "heat_of_solution_at_saturation_eV": -0.22, "change_of_volume_Å3_per_solute_atom": -3.3}, "structure": {"cell": {"a": 3.345, "c": 19.485}, "sites": [["Zr", "2a", 0, 0, 0], ["Zr", "4f", "1/3", "2/3", 0.1333], ["Ga", "2b", 0, 0, 0.25], ["C", "4f", "1/3", "2/3", 0.5726]], "relaxed_in": "r²SCAN", "starting_structure": "a calculated one, made by putting other elements into a structure from the Materials Project or the Crystallography Open Database and relaxing it with the learned potential PET-OMat"}, "ground_state": {"method": "r²SCAN", "program": "dft", "energy_above_hull_meV_per_atom": 0, "magnetic_order": "none"}, "notes_on_the_results": {"notes": ["Its heat of solution on Ga is −2.29 eV, counted from black As (space group Cmce, not its usual form), so dissolving it gives off heat. That is for the growth of the host that favours the solute most, with a chemical potential, counted from the element at 0 K, of −0.84 eV for Ga, in equilibrium with solid ZrGa from the Materials Project, solid Zr₄GaC₃ from OQMD and solid Zr₆GaC₄ from Alexandria. The heat would be −0.19 eV on C, 3.61 eV on Zr2 and 5.99 eV on Zr1, in the growth that favours each. So those differences needn't be site preferences. The As prefers the site of Ga to that of C by 2.10 eV where the host is grown poorest in Ga or C or Zr. At saturation the heat on Ga is −0.22 eV, with chemical potentials, counted from the elements at 0 K, of −1.76 eV for As and −0.53 eV for Ga, in equilibrium with solid ZrGa from the Materials Project, solid Zr₄GaC₃ from OQMD, solid Zr₂Ga₃ from the Materials Project and solid Zr₆C₄As (structure by analogy). That heat depends on how stable solid Zr₄GaC₃ and solid Zr₆C₄As really are, for which only a predicted structure was used. With little or no cost even then, it may dissolve far beyond the dilute limit, or form a compound that isn't listed.", "With the As on Ga, relaxing moves the nearest atoms: 6 Zr by 0.05 Å inwards; 6 Ga by 0.21 Å outwards. The As stays on the site, and as nearest neighbours has 6 Zr at 2.93 Å and 6 Ga at 3.56 Å. By the cell's stress and the host's bulk modulus, each atom of As would shrink the crystal by 3.3 Å³, or 21% of a mean atom's volume. This state has no moments, and no run started with one on the solute.", "On C the As would change the volume by +13.2 Å³, and has 6 Zr at 2.48 to 2.56 Å. On Zr2 it would change the volume by +2.1 Å³, and has 3 C at 2.13 Å. On Zr1 it would change the volume by +1.8 Å³, and has 6 C at 2.18 to 2.76 Å.", "No site between the atoms was calculated. Each cell was relaxed again after the As had been pushed 0.3 Å off its place, so that no symmetry could hold it. That lowered the cell's energy by 0.10 eV for the lone As on Zr1, and the results above are for that form. A lower form may still have been missed. Zero-point motion and the entropy of vibrations are left out."]}, "run_times": {"this_property": ["Choice of a supercell: 2 s on 16 vCPUs (AMD EPYC).", "r²SCAN single point, 3 runs (12 atoms, 972 k-points): 22 to 37 s each on 4 vCPUs (Intel Xeon), summing to 82 s.", "r²SCAN single point, 10 runs (108 atoms): from 63 s (18 k-points, spin-polarised) to 5.8 min (108 k-points) on 16 vCPUs, summing to 24 min.", "r²SCAN relaxation in a fixed cell, 13 runs (108 atoms, 18 k-points): from 25 s (4 steps) to 9.1 min (8 steps) on 16 vCPUs, summing to 28 min.", "Together these used 14 vCPU-hours.", "Its runs, timed or not, include those on the perfect crystal, but not any shared ones behind its elements' energies and its competing phases."]}}